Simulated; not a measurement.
{"formula": "BaNi2Zn9", "space_group": "I4_1/amd", "property": "Bader charges", "method": {"name": "r²SCAN, with Bader's analysis of the density", "program": "our DFT code", "known_error": "In our tests on over 100 crystals, our DFT code's and VASP's mean charges of an element differed by 0.01 e in the median, and by about 0.3 e at most, in perchlorates, where our DFT code's match a calculation with all the electrons."}, "notes": ["Sites are numbered by element in the order of the structure's list, and are given only where an element's atoms differ by 0.05 e or more.", "A Bader charge is not an oxidation state: in a salt it's usually smaller, and in an alloy it also counts how the atoms share the space.", "Our own script averages the atoms' charges, and gives any maximum of the density on a bond between two like atoms of a non-metal or metalloid to those atoms.", "Electrons between the atoms, as in an electride, count as an atom's unless the density has a maximum there."], "values": {"mean_charges_e": {"Ba": 1.16, "Ni": -0.46, "Zn": -0.03}, "charges_of_unlike_sites_e": {"Zn1": 0.15, "Zn2": -0.05}, "mean_basin_volumes_Å3": {"Ba": 24.2, "Ni": 14.5, "Zn": 15.2}}, "structure": {"origin_choice": 2, "cell": {"a": 10.509, "c": 6.865}, "sites": [["Ba", "4a", 0, 0.75, 0.125], ["Ni", "8d", 0, 0, 0.5], ["Zn", "4b", 0, 0.25, 0.375], ["Zn", "32i", 0.1244, 0.0447, 0.1996]], "relaxed_in": "r²SCAN", "starting_structure": "a calculated one from the Alexandria database"}, "ground_state": {"method": "r²SCAN", "program": "our DFT code", "energy_above_hull_meV_per_atom": 25, "magnetic_order": "none"}, "run_times": {"this_property": ["Our DFT code, r²SCAN single point with Bader charges (24 atoms, 256 k-points): 35 s on 16 vCPUs (Intel Xeon)."]}}